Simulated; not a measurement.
{"formula": "TiCu3Ga", "space_group": "Cmcm", "property": "Bader charges", "method": {"name": "r²SCAN, with Bader's analysis of the density", "program": "our DFT code", "known_error": "In our tests on over 100 crystals, our DFT code's and VASP's mean charges of an element differed by 0.01 e in the median, and by about 0.3 e at most, in perchlorates, where our DFT code's match a calculation with all the electrons."}, "notes": ["Sites are numbered by element in the order of the structure's list, and are given only where an element's atoms differ by 0.05 e or more.", "A Bader charge is not an oxidation state: in a salt it's usually smaller, and in an alloy it also counts how the atoms share the space.", "Our own script averages the atoms' charges, and gives any maximum of the density on a bond between two like atoms of a non-metal or metalloid to those atoms.", "Electrons between the atoms, as in an electride, count as an atom's unless the density has a maximum there."], "values": {"mean_charges_e": {"Ti": 1.36, "Cu": -0.42, "Ga": -0.09}, "charges_of_unlike_sites_e": {"Cu1": -0.28, "Cu2": -0.61, "Cu3": -0.38}, "mean_basin_volumes_Å3": {"Ti": 10.1, "Cu": 13.4, "Ga": 14.4}}, "structure": {"cell": {"a": 4.093, "b": 15.337, "c": 4.122}, "sites": [["Ti", "4c", 0, 0.1483, 0.25], ["Cu", "4c", 0, 0.545, 0.25], ["Cu", "4c", 0, 0.7514, 0.25], ["Cu", "4c", 0, 0.9545, 0.25], ["Ga", "4c", 0, 0.3527, 0.25]], "relaxed_in": "r²SCAN", "starting_structure": "a calculated one from the Alexandria database"}, "ground_state": {"method": "r²SCAN", "program": "our DFT code", "energy_above_hull_meV_per_atom": 41, "magnetic_order": "none"}, "run_times": {"this_property": ["Our DFT code, r²SCAN single point with Bader charges (10 atoms, 672 k-points): 51 s on 4 vCPUs (Intel Xeon)."]}}